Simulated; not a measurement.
{"formula": "LiTlTe2", "space_group": "I-42d", "property": "refractive index and optical absorption", "method": {"name": "r²SCAN+rVV10 by independent particles, moved to HSE06's gap, without excitons, local fields, phonons or spin–orbit coupling", "program": "dft", "known_error": "In our tests on 54 crystals with direct gaps over 1.2 eV, it missed the refractive index measured below the gap by 3% on average, while Abbe numbers were about a quarter too high, and absorption near the edge was often only half the measured."}, "notes": ["The onsets share the error of HSE06's gap. In our tests on 56 compounds of Tl, Pb or Bi, HSE06 without spin–orbit coupling missed the measured gap by 0.5 eV on average, and was usually too wide.", "The remaining notes are on the crystal's structure and ground state.", "Without spin–orbit coupling, a narrow gap in r²SCAN+rVV10 of a compound of Sb, Te, Hg or Tl can be too wide as well as too narrow.", "With spin–orbit coupling a gap in r²SCAN+rVV10 is usually too narrow, so it needn't be nearer the real one than the gap without."], "caution": "Some of these results are doubtful; see the notes after them.", "structure": {"cell": {"a": 6.455, "c": 12.908}, "sites": [["Li", "4a", 0, 0, 0], ["Tl", "4b", 0, 0, 0.5], ["Te", "8d", 0.2325, 0.25, 0.125]], "relaxed_in": "r²SCAN+rVV10", "starting_structure": "a calculated one from the Alexandria database"}, "values": {"refractive_index_at_long_wavelengths": 2.95, "electronic_permittivity": 8.71, "refractive_index_at_589_nm": 4.19, "refractive_index_at_589_nm_by_polarisation": {"across c": 4.27, "along c": 4.02}, "birefringence_at_long_wavelengths": 0.015, "birefringence_at_589_nm": 0.252, "abbe_number": null, "onset_of_direct_absorption_at_1_per_μm_eV": 1.47, "onset_above_band_gap_eV": 0.05, "onset_of_direct_absorption_at_10_per_μm_eV": 1.96, "direct_absorption_at_589_nm_per_μm": 17, "efficiency_of_an_ideal_solar_cell_0.5_μm_thick_by_direct_absorption_percent": 31.2}, "ground_state": {"method": "r²SCAN+rVV10", "program": "dft", "energy_above_hull_meV_per_atom": 67, "magnetic_order": "none"}, "notes_on_the_results": {"notes": ["Every transition is moved up by 0.38 eV, which makes the least direct gap 1.43 eV, as in HSE06. That is also its band gap.", "The transition across r²SCAN+rVV10's least direct gap, at Γ, is allowed: its Kane energy 2|p|²/m is 1.92 eV, as a mean over polarisations (0.00 across c and 5.8 along c). Another strong transition lies only 0.04 eV higher, and isn't counted.", "The polarisations' onsets lie close together: their spread, from where one reaches 1 per μm to where all do, is 0.03 eV.", "Up to 8 eV, the mean ε₂, smoothed by 0.1 eV, has peaks of 12 at 2.3 eV and 9.6 at 6.0 eV.", "Light of 589 nm lies above the direct gap, so the index there is the real part of a complex one, which we haven't tested and which can change fast with the wavelength. The mean index doesn't rise from 656 nm to 486, where it is 3.79 and 2.97, so it has no Abbe number.", "Sunlight (AM1.5G) offers 31.8 mA/cm² above the band gap of 1.43 eV, of which a film 500 nm thick on a mirror, with no reflection at its front, absorbs 30.0. With only the radiative loss of a perfect absorber with that gap, a film's efficiency would be 31.2%.", "Spin–orbit coupling, which is left out, narrows the least direct gap by 0.32 eV, and may move the onsets by as much. A solar cell's efficiency could be far from this one."]}, "run_times": {"this_property": ["HSE06 single point with band energies (8 atoms, 75 k-points, bands at 4 k-points): 22 s on 16 vCPUs (Intel Xeon).", "r²SCAN+rVV10 single point with independent-particle optics (8 atoms, 75 k-points, 95 bands, k·p interpolation between the k-points): 52 s on 4 vCPUs (Intel Xeon).", "r²SCAN+rVV10 single point with independent-particle optics (8 atoms, 75 k-points, 1 k-point for the optics, 14 empty bands): 42 s on 4 vCPUs (Intel Xeon).", "Together these used 12 vCPU-minutes."]}}